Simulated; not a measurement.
{"formula": "CdIn2Te4", "space_group": "I-4", "property": "quasiparticle band gap", "method": {"name": "G₀W₀ from r²SCAN, without phonons or spin–orbit coupling, but for the values that name the coupling", "program": "dft", "known_error": "In our tests on 16 semiconductors with heavy atoms, none an oxide, G₀W₀ from r²SCAN missed the measured band gap by 0.2 eV on average without spin–orbit coupling, and by 0.13 with it."}, "notes": ["For the gap with spin–orbit coupling, each band edge is moved as the coupling moves it in r²SCAN.", "The DFT code gives the quasiparticle levels, and our own scripts extrapolate them in plane waves and k-points and interpolate them onto a denser mesh of k-points."], "values": {"band_gap_eV": 1.87, "gap_type": "direct", "valence_top_at": "Γ", "conduction_bottom_at": "Γ", "least_direct_gap_eV": 1.87, "numerical_error_eV": 0.05, "quasiparticle_weight_at_valence_top": 0.77, "quasiparticle_weight_at_conduction_bottom": 0.79, "gap_between_the_same_states_in_r²SCAN_eV": 1.37, "gap_between_the_same_states_with_bare_exchange_eV": 6.3, "band_gap_with_spin_orbit_eV": 1.6, "least_direct_gap_with_spin_orbit_eV": 1.6}, "measured": ["The measured band gap is 1.27 eV, at an unstated temperature, by optical absorption, on a Bridgman-grown crystal, taken here to be of the form with space group I-4 (Grushka et al., Semiconductors, 2018).", "A measured gap includes the effects of vibrations and of spin–orbit coupling, which usually narrow it, and an optical one is lower again by the exciton's binding. Where the gap is indirect, a value that isn't said to be direct or indirect may be the lowest direct gap.", "Measured: band gap 1.2 eV (295 K, photocurrent spectroscopy).", "Measured: band gap 1.15 eV (indirect).", "Measured: smallest direct gap 1.25 eV (293 K, unpolarized, optical absorption).", "Measured: smallest direct gap 1.25 eV."], "structure": {"cell": {"a": 6.292, "c": 12.475}, "sites": [["Cd", "2a", 0, 0, 0], ["In", "2b", 0, 0, 0.5], ["In", "2c", 0, 0.5, 0.25], ["Te", "8g", 0.2236, 0.2721, 0.6376]], "relaxed_in": "r²SCAN+rVV10", "starting_structure": "a measured one from the Crystallography Open Database"}, "ground_state": {"method": "r²SCAN+rVV10", "program": "dft", "energy_above_hull_meV_per_atom": 0, "band_gap_eV": 1.34, "band_gap_with_spin_orbit_eV": 1.07, "magnetic_order": "none"}, "notes_on_the_results": {"notes": ["G₀W₀ starts from r²SCAN without rVV10, whose gap on this structure is 1.37 eV.", "On 64 k-points, with the screening and the empty bands cut off at 100 eV, G₀W₀'s gap is an unconverged 1.84 eV. Extrapolating the mesh, from 32 and 64 points, changes that by +0.01 eV. Extrapolating the basis, by runs with harder PAW files and cutoffs of up to 260 eV on a coarser mesh, and by a remainder that is fitted to higher cutoffs in small cells, changes it by +0.02 eV. The numerical error is about ±0.05 eV, mostly from the basis."]}, "run_times": {"this_property": ["G₀W₀@r²SCAN quasiparticle energies with their ground state, 3 runs (7 atoms): from 17 s (32 k-points, 616 bands, 100 eV screening cutoff) to 40 s (4 k-points, 2,413 bands, 260 eV screening cutoff) on 16 vCPUs (AMD EPYC), summing to 89 s.", "G₀W₀@r²SCAN quasiparticle energies with their ground state, 3 runs (7 atoms, 4 k-points): from 13 s (616 bands, 100 eV screening cutoff) to 39 s (1,251 bands, 165 eV screening cutoff) on 4 vCPUs (Intel Xeon), summing to 74 s.", "r²SCAN+rVV10 single point with band energies (7 atoms, 36 k-points, bands at 9 k-points): 10 s on 4 vCPUs (Intel Xeon).", "r²SCAN single point, 2 runs (7 atoms): 8 s (36 k-points) and 15 s (144 k-points) on 4 vCPUs (Intel Xeon).", "r²SCAN single point with band energies, 2 runs (7 atoms, 36 k-points): 8 s (bands at 3 k-points) and 20 s (bands at 49 k-points) on 4 vCPUs (Intel Xeon).", "r²SCAN+SOC single point with band energies (7 atoms, 36 k-points, with a search for the band edges over many further k-points): 12 s on 16 vCPUs (AMD EPYC).", "Together these used 36 vCPU-minutes."]}}